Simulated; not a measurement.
{"formula": "RbNaMnBr4", "space_group": "P2_1/m", "property": "orbital make-up of the electronic states", "method": {"name": "r²SCAN+U+rVV10 (U = 1.7 eV on Mn), with Löwdin's projections of the states", "program": "our DFT code", "known_error": "In our tests on eleven compounds of Cr to Ni, VASP's U, which acts on other orbitals than our DFT code's, gave the d states 1 to 9 points more of the valence edge, in one made the lowest empty state another band's, and moved the d states' centre up by up to 0.4 eV and the anion's p down by up to 0.6 in the five where those were compared, while another choice of orbitals often changes a share by 10 to 60% of itself."}, "notes": ["Our DFT code projects the states on free atoms' orbitals, made orthogonal by Löwdin's method, and our own script averages over energy, so counts and shares are approximate.", "A shell's centre is the mean energy of the middle 80% of its filled states, over all its element's atoms, and its marks are the means around their 10% and 90% points. Its count includes its share of the bonds, so a formally empty shell has one too.", "Energies are from the valence-band top, and states are counted down to −12 eV, or −17 for Rb 4p and Br 4p. A shell may have gaps between its marks, so its centre is a mean and needn't be a level. Weight in a distant band can pull a mark far out, and the centre too.", "The U lowers the filled states of the shell that it acts on and raises the empty ones, so these figures depend on its size.", "The shares of the highest filled and the lowest empty state are means over any states that are degenerate with them. Those within 0.3 eV can differ, since a flatter band nearby can outweigh that state.", "These states are calculated without spin–orbit coupling, which would split Br 4p and Rb 4p.", "The remaining notes are on the crystal's structure and ground state.", "In our tests on five chlorides and bromides, the gap in r²SCAN with a U was up to 1.5 eV too narrow.", "r²SCAN+U+rVV10 can choose the wrong magnetic order, or give one to a crystal that really has none."], "caution": "Some of these results are doubtful; see the notes after them.", "structure": {"cell": {"a": 7.05, "b": 7.369, "c": 9.074, "beta": 107.24}, "sites": [["Rb", "2e", 0.2315, 0.25, 0.053], ["Na", "2e", 0.2201, 0.25, 0.5556], ["Mn", "2e", 0.7692, 0.25, 0.6714], ["Br", "2e", 0.5343, 0.25, 0.408], ["Br", "2e", 0.5888, 0.25, 0.8698], ["Br", "4f", -0.0157, 0.4937, 0.28]], "relaxed_in": "r²SCAN+U+rVV10 (U = 1.7 eV on Mn)", "starting_structure": "a calculated one, made by putting other elements into a structure from the Materials Project or the Crystallography Open Database and relaxing it with the learned potential PET-OMat"}, "values": {"filled_shells": {"Rb 4p": {"electrons_per_atom": 6.0, "centre_eV": -9.7, "lower_mark_eV": -9.7, "upper_mark_eV": -9.7}, "Mn 3d": {"electrons_per_atom": 5.2, "centre_eV": -2.97, "lower_mark_eV": -3.7, "upper_mark_eV": -0.7}, "Br 4p": {"electrons_per_atom": 5.7, "centre_eV": -1.67, "lower_mark_eV": -3.1, "upper_mark_eV": -0.7}}, "shares_within_0.3_eV_of_the_valence_band_top_percent": {"Br 4p": 80, "Mn 3d": 19, "the rest": 2}, "shares_within_0.3_eV_of_the_conduction_band_bottom_percent": {"Mn 3d": 28, "Br 4p": 5, "the rest": 68}, "shares_of_the_highest_filled_state_percent": {"Br 4p": 82, "Mn 3d": 17, "the rest": 1}, "shares_of_the_lowest_empty_state_percent": {"Mn 3d": 4, "Br 4p": 3, "the rest": 92}}, "ground_state": {"method": "r²SCAN+U+rVV10", "program": "our DFT code", "energy_above_hull_meV_per_atom": 60, "magnetic_order": "antiferromagnetic"}, "notes_on_the_results": {"notes": ["The highest energy at which Rb 4p holds most of the states is −9.62 eV, and the next band begins 5.80 eV above that.", "The rest of the states lies in shells that aren't named, such as most elements' outer s, or in no orbital, as between the atoms. At the conduction-band bottom it is so large that the named shells are a poor description. Most metals' empty p shells aren't projected on, so their neighbours' counts and shares take in part of that weight."]}, "run_times": {"this_property": ["Our DFT code, r²SCAN+U+rVV10 single point with density of states (14 atoms, 48 k-points, 504-point k-mesh for the density of states, spin-polarised): 3.1 min on 16 vCPUs (Intel Xeon)."]}}